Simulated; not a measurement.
{"formula": "Pb2VO2(SeO3)2Cl", "space_group": "P2_1", "property": "relaxed structure and ground state", "method": {"name": "revPBE", "program": "dft", "in_general": "The crystal is relaxed with density functional theory in a plane-wave PAW code, using revPBE, a GGA functional, with spin. DFT starts from a learned potential's guess (PET-MAD or PET-OMat) where that lies near the starting structure, and from the starting structure too where the guess goes far. A few collinear magnetic orders are tried wherever a moment survives, and the relaxation keeps the starting symmetry unless such an order lowers it. All this is at 0 K, for perfectly ordered crystals, without zero-point energy, spin–orbit coupling, a Hubbard U or long-range dispersion forces.", "caveats": ["Spin–orbit coupling, which is left out, may narrow this gap. In our tests on 186 insulators with lead, pooled over methods from PBE and r²SCAN to hybrids and G₀W₀, it took 0.3 eV off the gap in the median, and up to 1.4."]}, "values": {"volume_Å3_per_atom": 19.23, "density_g_per_cm3": 4.85, "formation_energy_eV_per_atom": -1.219, "band_gap_eV": 1.56, "least_direct_gap_eV": 1.77, "magnetic_order": "none"}, "structure": {"cell": {"a": 9.077, "b": 5.462, "c": 12.015, "beta": 115.34}, "sites": [["Pb", "2a", 0.2054, 0.0522, 0.1771], ["Pb", "2a", 0.3022, 0.5, 0.4621], ["V", "2a", 0.3498, 0.4304, 0.9442], ["Se", "2a", 0.1247, 0.917, 0.8333], ["Se", "2a", 0.5119, 0.466, 0.2882], ["Cl", "2a", 0.1464, 0.9639, 0.4188], ["O", "2a", 0.0836, 0.4252, 0.2202], ["O", "2a", 0.1825, 0.147, 0.944], ["O", "2a", 0.1618, 0.6524, 0.9254], ["O", "2a", 0.3615, 0.395, 0.1453], ["O", "2a", 0.3098, 0.4126, 0.8001], ["O", "2a", 0.4339, 0.7065, 0.34], ["O", "2a", 0.4634, 0.2336, 0.3683], ["O", "2a", 0.5066, 0.1576, 1.0008]], "relaxed_in": "revPBE", "starting_structure": "a measured one from the Crystallography Open Database", "before_relaxation": {"space_group": "P2_1", "cell": {"a": 8.333, "b": 5.317, "c": 10.71, "beta": 111.7}, "sites": [["Pb", "2a", 0.1767, 0, 0.1829], ["Pb", "2a", 0.2927, 0.458, 0.5025], ["V", "2a", 0.3467, 0.4774, 0.9432], ["Se", "2a", 0.125, 0.9668, 0.808], ["Se", "2a", 0.4919, 0.4532, 0.2748], ["Cl", "2a", 0.1195, 0.9442, 0.4466], ["O", "2a", 0.0885, 0.4186, 0.2591], ["O", "2a", 0.1312, 0.2324, 0.8981], ["O", "2a", 0.174, 0.7419, 0.9349], ["O", "2a", 0.3269, 0.3834, 0.1282], ["O", "2a", 0.3293, 0.5123, 0.7878], ["O", "2a", 0.424, 0.7131, 0.3324], ["O", "2a", 0.4433, 0.233, 0.3738], ["O", "2a", 0.4784, 0.1561, 0.9692]]}}, "measured": ["Measured at an unlisted temperature: a = 8.333 Å, b = 5.317 Å, c = 10.710 Å and β = 111.70° (Cao et al., Inorganic Chemistry, 2014; COD 4340646). The relaxed volume is 22.1% larger. In the measured cell, the relaxed fractional coordinates put the farthest atom 0.64 Å from its measured place. One Se atom's 3 nearest O in the measured crystal lie at a mean of 1.71 Å, and in the relaxed one the same atoms lie at a mean of 1.74 Å. Either the calculation or the measurement may be at fault, since published coordinates are often much less sure than the cell."], "notes_on_the_results": {"notes": ["Relaxed Pb₂VO₂(SeO₃)₂Cl: space group P2_1, 28 atoms in the primitive cell, 19.23 Å³ per atom, 4.85 g/cm³", "Neighbours: Pb1 has 6 O at 2.47 to 3.07 Å and 1 Cl at 3.21 Å [2 more O at 3.61 to 3.70 Å]. Pb2 has 5 O at 2.52 to 3.01 Å and 2 Cl at 2.84 and 3.20 Å. V has 6 O (2 at 1.61 to 1.71 and 4 at 1.97 to 2.38 Å, the nearest two 104° apart) [VO₆ octahedron, uneven bonds, angles 71 to 104°]. Se1 and Se2 have 3 O at 1.72 to 1.76 Å [SeO₃ trigonal pyramid]. Cl has 3 Pb (1 at 2.84, 1 at 3.20 and 1 at 3.21 Å). O1 has 1 Se at 1.72 Å and 2 Pb at 2.48 and 2.76 Å. O2 and O4 have 1 Se at 1.72 to 1.74 Å, 1 V at 2.17 to 2.38 Å and 1 Pb at 2.47 to 2.77 Å. O3 has 1 Se at 1.76 Å and 1 V at 2.03 Å (Se–O–V 119°). O5 has 1 V at 1.61 Å. O6 has 1 Se at 1.73 Å and 3 Pb (1 at 2.52, 1 at 2.87 and 1 at 3.01 Å). O7 has 1 Se at 1.76 Å and 3 Pb (1 at 2.57, 1 at 2.63 and 1 at 2.67 Å). O8 has 2 V at 1.71 and 1.97 Å (177° apart). The shortest Pb–Se distance is 3.38 Å, V–V 3.68 Å and Pb–Pb 3.99 Å.", "DFT ends in this structure both from the starting structure and from a learned potential's guess.", "Formation energy: −1.219 eV per atom, from fcc Pb (space group Fm-3m), bcc V (space group Im-3m), trigonal Se (space group P3_121), Cl₂ molecules and O₂ molecules.", "Magnetism: no moments survive from a start with parallel spins.", "Band gap (revPBE): 1.56 eV, indirect, from a point near k = (0, 0.44, 0) to Γ. The least direct gap is 1.77 eV, at the zone-boundary point k = (0, 0, 0.5). Spin–orbit coupling, which is left out, may narrow this gap. In our tests on 186 insulators with lead, pooled over methods from PBE and r²SCAN to hybrids and G₀W₀, it took 0.3 eV off the gap in the median, and up to 1.4. Here k is in the reciprocal axes of the conventional cell."]}, "run_times": {"this_calculation": ["The learned potential PET-OMat, first guess at the structure, which DFT may not use (28 atoms): 10 s on 4 vCPUs (Intel Xeon).", "revPBE single point, 2 runs (28 atoms, 24 k-points, spin-polarised): 69 to 71 s each on 4 vCPUs (Intel Xeon).", "revPBE single point (28 atoms, 72 k-points): 32 s on 16 vCPUs (Intel Xeon).", "revPBE relaxation, 2 runs (28 atoms, 24 k-points): 8 s (2 steps) and 49 s (21 steps) on 16 vCPUs (AMD EPYC).", "revPBE relaxation, 2 runs (28 atoms, 12 k-points): 26 s (2 steps) and 1.9 min (16 steps) on 4 vCPUs (Intel Xeon).", "revPBE single point with band energies, 2 runs (28 atoms, 24 k-points): 15 s (bands at 26 k-points) and 32 s (bands at 55 k-points) on 16 vCPUs.", "revPBE single point with band energies (28 atoms, 24 k-points, bands at 8 k-points): 34 s on 4 vCPUs (AMD EPYC).", "Together these used 58 vCPU-minutes."]}}